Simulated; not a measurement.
{"formula": "Sr3Pd4Sn4", "space_group": "Immm", "property": "relaxed structure and formation energy", "method": {"name": "r²SCAN", "program": "dft", "known_error": "On alloys and other crystals with few anions or none in our tests, it missed measured formation enthalpies by 0.05 eV per atom and volumes by 1.5% on average. Its competing phases and elements may have used any of our builds. Put on one zero, their energies agreed within 0.13 meV per atom in nine of ten, but about one magnetic run in fifty ended in another state."}, "notes": ["A learned potential took the relaxation's first steps, and DFT finished it. No distortion of lower symmetry was looked for, except any that an order of spins or orbitals brings, so the crystal may be unstable against one.", "The values with spin–orbit coupling rest on a further run, with no atom moved. All the others leave it out.", "The hull is built from a list of measured and predicted phases of these elements, in the same method. Most of those were relaxed by a learned potential and then loosely by DFT, which in a few left the potential's cell as it was.", "In our tests the cohesive energies of 22 transition metals missed by 0.4 eV per atom on average, and a compound carries its elements' errors in proportion.", "The states at the Fermi level are averaged over about 0.1 eV.", "A label such as Sr1 counts that element's sites, in the structure's order.", "The formation energy is relative to fcc Sr (ferromagnetic in r²SCAN, unlike the real metal; the moments lower that metal by about 8 meV per Sr atom), fcc Pd (ferromagnetic in r²SCAN, unlike the real metal; the moments lower that metal by about 10 meV per Pd atom) and grey Sn.", "r²SCAN puts grey tin, the reference for Sn, about 0.1 eV per atom too far below white tin, the metal (against the real difference in Mehl et al., arXiv:2010.07168). So a metal's formation energy can be about 0.1 eV too high for each Sn atom, as our fit to measured intermetallics also finds, with a wide scatter. That changes its energy above the hull only where elemental Sn is a competing phase."], "values": {"formation_energy_eV_per_atom": -0.753, "energy_above_hull_meV_per_atom": 27, "cohesive_energy_eV_per_atom": 3.92, "band_gap_eV": 0.0, "states_at_fermi_level_per_eV_per_atom": 0.46, "unenhanced_sommerfeld_coefficient_mJ_per_K2_per_mol_of_atoms": 1.08, "density_g_per_cm3": 6.78, "volume_Å3_per_atom": 25.91, "magnetic_order": "none", "formation_energy_with_spin_orbit_eV_per_atom": -0.751, "band_gap_with_spin_orbit_eV": 0.0, "states_at_fermi_level_with_spin_orbit_per_eV_per_atom": 0.46, "dimensions_of_bonding": 3, "is_polar": false, "nearest_neighbours_Å": {"Pd–Sn": 2.64, "Sr–Sn": 3.45, "Sr–Pd": 3.5}, "neighbours": {"Sr1": "4 Pd at 3.55 Å and 8 Sn at 3.57 Å", "Sr2": "6 Sn (2 at 3.45 and 4 at 3.56 Å) and 8 Pd (2 at 3.50, 4 at 3.52 and 2 at 3.57 Å) [1 more Sn at 3.97 Å]", "Pd1": "4 Sn (2 at 2.65 and 2 at 2.67 Å), 4 Pd at 3.28 Å and 4 Sr (2 at 3.50 and 2 at 3.57 Å)", "Pd2": "3 Sn at 2.64 Å and 6 Sr (4 at 3.52 and 2 at 3.55 Å)", "Sn1": "2 Pd at 2.64 Å, 1 Sn at 2.80 Å and 6 Sr (2 at 3.45 and 4 at 3.57 Å)", "Sn2": "5 Pd (1 at 2.64, 2 at 2.65 and 2 at 2.67 Å) and 4 Sr at 3.56 Å [1 more Sr at 3.97 Å]"}, "lowest_mixture_of_other_formulas": [{"formula": "SrPdSn", "space_group": "P2_1/c", "share_of_atoms": 0.545, "formation_energy_eV_per_atom": -0.808, "structure_is_from": "Alexandria"}, {"formula": "SrPd2Sn2", "space_group": "P2_1/m", "share_of_atoms": 0.455, "formation_energy_eV_per_atom": -0.747, "structure_is_from": "OQMD"}], "energy_above_that_mixture_meV_per_atom": 27}, "structure": {"cell": {"a": 4.665, "b": 4.623, "c": 26.427}, "sites": [["Sr", "2a", 0, 0, 0], ["Sr", "4j", 0.5, 0, 0.351], ["Pd", "4i", 0, 0, 0.2486], ["Pd", "4j", 0.5, 0, 0.1012], ["Sn", "4i", 0, 0, 0.447], ["Sn", "4j", 0.5, 0, 0.2009]], "relaxed_in": "r²SCAN", "before_relaxation": {"source": "a calculated one from the Open Quantum Materials Database", "space_group": "Immm", "cell": {"a": 4.611, "b": 4.656, "c": 26.609}, "sites": [["Sr", "2a", 0, 0, 0], ["Sr", "4j", 0.5, 0, 0.3514], ["Pd", "4i", 0, 0, 0.2493], ["Pd", "4j", 0.5, 0, 0.0998], ["Sn", "4i", 0, 0, 0.4472], ["Sn", "4j", 0.5, 0, 0.1995]]}}, "notes_on_the_results": {"notes": ["Another structure of this formula, one from Alexandria in space group C2/m, lies 1 meV per atom above the crystal, which counts as a tie, and has nearly the same volume.", "No lower state came from starting with parallel or opposed spins."]}, "run_times": {"relaxation_and_ground_state": ["The learned potential PET-MAD, first guess at the structure, which DFT may not use (11 atoms): 10 s on 4 vCPUs (AMD EPYC).", "r²SCAN single point, 10 runs (11 atoms): from 14 s (120 k-points, light settings) to 38 s (120 k-points, spin-polarised, light settings) on 4 vCPUs (AMD EPYC), summing to 4.5 min.", "r²SCAN single point, 2 runs (22 atoms, spin-polarised, light settings): 14 s (60 k-points) and 30 s (120 k-points) on 16 vCPUs (AMD EPYC).", "r²SCAN relaxation, 2 runs (11 atoms): 7 s (128 k-points, 5 steps) and 24 s (324 k-points, 4 steps) on 16 vCPUs (AMD EPYC).", "r²SCAN single point with band energies (11 atoms, 144 k-points, bands at 142 k-points): 15 s on 16 vCPUs (AMD EPYC).", "r²SCAN single point with density of states (11 atoms, 147 k-points, 1,176-point k-mesh for the density of states): 20 s on 16 vCPUs (AMD EPYC).", "r²SCAN+SOC single point with density of states (11 atoms, 147 k-points, 1,176-point k-mesh for the density of states): 71 s on 16 vCPUs (AMD EPYC).", "Together these used 67 vCPU-minutes."]}}